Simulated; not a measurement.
{"formula": "LaMg3Pd2", "space_group": "C2/m", "property": "plasma frequency and Fermi velocity", "method": {"name": "r²SCAN", "program": "The DFT code and BoltzTraP2 26.3.1", "known_error": "In our tests on 28 metals, its plasma frequencies missed the measured ones by 13% in the median and were mostly too high, most of all in the magnets Fe and FeSn, at 1.7 and 2.6 times the measured."}, "notes": ["BoltzTraP2 interpolated the bands from 4669 irreducible k-points. The sums over the Fermi surface are at 300 K, without spin–orbit coupling. The plasma frequency is Drude's, unscreened. All electrons are taken to have one mean free path λ, which isn't calculated. Correlations that make electrons heavier are left out."], "caution": "The crystal's structure or ground state is in some doubt; see the notes after the results.", "structure": {"cell": {"a": 16.845, "b": 4.212, "c": 8.731, "beta": 121.34}, "sites": [["La", "4i", 0.1396, 0, 0.2027], ["Mg", "4i", 0.0393, 0, 0.7028], ["Mg", "4i", 0.3191, 0, 0.0912], ["Mg", "4i", 0.3879, 0, 0.4899], ["Pd", "4i", 0.2053, 0, 0.7257], ["Pd", "4i", 0.4935, 0, 0.1491]], "relaxed_in": "r²SCAN", "starting_structure": "a calculated one from the Alexandria database"}, "values": {"plasma_frequency_eV": 3.8, "rms_fermi_velocity_1e5_m_per_s": 5.09, "resistivity_times_mean_free_path_1e-16_ohm_m2": 18.3, "lowest_plasma_frequency_eV": 3.27, "highest_plasma_frequency_eV": 4.42, "resistivity_times_mean_free_path_along_best_axis_1e-16_ohm_m2": 13.7, "resistivity_times_mean_free_path_along_worst_axis_1e-16_ohm_m2": 23.7}, "ground_state": {"method": "r²SCAN", "program": "dft", "energy_above_hull_meV_per_atom": 61, "magnetic_order": "none"}, "notes_on_the_results": {"notes": ["The plasma frequency is 4.42 eV along b, 3.60 at 17° from the normal to the ab plane and 3.27 at 17° from a, with a root mean square of 3.80. On their own k-mesh, these sums have 0.47 states per eV and atom at the Fermi level.", "The resistivity times λ is 13.7 × 10⁻¹⁶ Ω m² along b, 20.6 at 17° from the normal to the ab plane and 23.7 at 17° from a, with a harmonic mean of 18.3.", "The remaining notes are on the crystal's structure and ground state.", "Another structure of this formula, one from Alexandria in space group P6/mmm, lies 41 meV per atom below the crystal."]}, "run_times": {"this_property": ["r²SCAN single point with band energies, 13 runs (12 atoms, 200 k-points): from 14 s (bands at 85 k-points) to 79 s (bands at 1,168 k-points) on 16 vCPUs (Intel Xeon), summing to 8.5 min.", "BoltzTraP2, band interpolation and Boltzmann transport, 4 runs (12 atoms, 7 bands): from 3 s (85 irreducible k-points) to 11 s (1,564 irreducible k-points) on 4 vCPUs (AMD EPYC), summing to 23 s.", "BoltzTraP2, band interpolation and Boltzmann transport (12 atoms, 7 bands, 4,669 irreducible k-points): 58 s on 32 vCPUs (AMD EPYC).", "Together these used 2.8 vCPU-hours."]}}